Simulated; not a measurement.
{"formula": "AgNb2O6", "space_group": "P2_1/c", "property": "magnetic ordering temperature, exchange couplings and magnons", "method": {"name": "r²SCAN linear response, with a classical Monte Carlo", "program": "The DFT code and UppASD 6.0.2", "known_error": "Our tests had too few crystals with such spins to give its error."}, "notes": ["The spins are turned slightly, with all the electrons free to relax, and the energy is mapped on E = −Σ J e·e over pairs of unit vectors, so a positive J favours parallel spins.", "The magnons are from linear spin-wave theory without anisotropy.", "The response is on a k-mesh of 72 points, with 372 empty bands and a smearing of 0.05 eV.", "The Curie–Weiss temperature is much rougher than an ordering temperature, and can have the wrong sign where couplings compete.", "A coupling's neighbours are the number of such pairs that an atom of its first site has, on average.", "With the same couplings, quantum spins S would have mean-field and Curie–Weiss temperatures (S + 1)/S times as large as these classical ones.", "The remaining notes are on the crystal's structure and ground state.", "r²SCAN can choose the wrong magnetic order, or give one to a crystal that really has none."], "caution": "The crystal's structure or ground state is in some doubt; see the notes after the results.", "values": {"neel_temperature_K": 79, "mean_field_temperature_K": 126, "curie_weiss_temperature_K": -108, "model_keeps_the_order": true, "magnon_bandwidth_meV": 86, "fastest_magnon_speed_km_per_s": 54, "slowest_magnon_speed_km_per_s": 28, "mean_spins_with_what_they_induce_μB": {"Ag": 0.79}, "chief_couplings": [{"pair": "Ag–Ag", "distance_Å": 4.85, "neighbours": 2, "spins": "opposed", "J_meV": 0.02}, {"pair": "Ag–Ag", "distance_Å": 5.77, "neighbours": 4, "spins": "opposed", "J_meV": -1.4}, {"pair": "Ag–Ag", "distance_Å": 5.93, "neighbours": 4, "spins": "parallel", "J_meV": 0.33}, {"pair": "Ag–Ag", "distance_Å": 6.87, "neighbours": 2, "spins": "opposed", "J_meV": -12.5}, {"pair": "Ag–Ag", "distance_Å": 6.87, "neighbours": 2, "spins": "opposed", "J_meV": 0.1}]}, "structure": {"cell": {"a": 4.846, "b": 4.868, "c": 10.472, "beta": 115.19}, "sites": [["Ag", "2a", 0, 0, 0], ["Nb", "4e", 0.3241, -0.0115, 0.33], ["O", "4e", 0.0284, 0.1838, 0.8182], ["O", "4e", 0.3168, 0.679, 0.9968], ["O", "4e", 0.4128, 0.2548, 0.7004]], "relaxed_in": "r²SCAN", "starting_structure": "a calculated one from the Open Quantum Materials Database"}, "ground_state": {"method": "r²SCAN", "program": "dft", "energy_above_hull_meV_per_atom": 53, "magnetic_order": "antiferromagnetic"}, "notes_on_the_results": {"notes": ["In this calculation it is an insulator. Divalent silver is like divalent copper, for which KCuF₃ came out over four times too warm, and it has hardly been tested here.", "All of one atom's couplings add up to: Ag +32.5 meV. In such a sum each counts as positive where it favours this order. The model fades them out between 7 and 14 Å, and each sum is of the faded ones, though the chief couplings are given whole. In the model, parallel spins lie 30 meV per spin above this order, with the structure held.", "In the model this order is stable against every small turn, so no spiral, canting or other order lies lower.", "The remaining notes are on the crystal's structure and ground state.", "Without a U, the gap in r²SCAN of a compound with moments on an open d shell can be several times too narrow."]}, "run_times": {"this_property": ["r²SCAN single point (36 atoms, 36 k-points, spin-polarised, light settings): 14 s on 16 vCPUs (Intel Xeon).", "r²SCAN single point with exchange couplings (36 atoms, 72 k-points, spin-polarised): 28 min on 16 vCPUs (Intel Xeon).", "UppASD, classical Heisenberg Monte Carlo temperature scan with the model's ground state and spin waves (4 spins and 196 couplings per cell, supercells of some thousands of spins): 23 s on 16 vCPUs (Intel Xeon).", "Together these used 7.6 vCPU-hours."]}}